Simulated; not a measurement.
{"material": "amorphous Al₀.₆Zr₀.₄O₁.₇ on Si", "family": "amorphous insulators on silicon, germanium and other cubic channels", "design": {"channel": "Si", "host": "Al", "guest": "Zr", "share": 0.4, "nitrogen": 0}, "what": "one periodic stack of amorphous Al₀.₆Zr₀.₄O₁.₇ and Si(001), with two interfaces", "formula": "Al28Zr19O96Si88", "method": "A stack is periodic, with two abrupt interfaces on Si(001), and has no native oxide, interlayer, hydrogen or fixed charge. The insulator has just enough extra anions to take the electrons of the faces' cut bonds. The insulator was melted and quenched between the faces by the learned potential PET-MAD, with every mass set to 25 u, under restraints that keep the channel whole, its back bonds free of anions, the anions apart and the film unpolarised. Then r²SCAN relaxed it for up to about eight steps at one k-point, with the channel's inner planes held, and lined up the two sides by the potentials at their atoms. The insulator's edges are medians over 6 cells of the glass alone, which PET-MAD quenched and r²SCAN relaxed. They are from PBE0 with 1/ε∞ of exact exchange, in one snapshot of PET-MAD's zero-point and 300 K vibrations. The channel's edges are HSE06's at r²SCAN's lattice, with the valence edge raised as spin–orbit coupling raises r²SCAN's. The code is our DFT code, but for the channel's lattice and spin–orbit shift and the glass's ε∞, which are VASP's.", "check_against_measurements": {"summary": "This method failed its check, against internal photoemission from one group on 12 channels and photoemission from seven groups on silicon. Between channels, a change in the insulator's conduction edge over the channel's valence edge was 0.68 eV off (root mean square), where 0.5 was allowed and predicting no change gives 0.70. A change of insulator was 0.69 eV off for electrons, against 0.64, and 0.87 for holes, against 0.92. Without silica, both were about twice as far off as predicting no change. Against internal photoemission, the conduction edges of insulators other than silica lay 0.5 eV too low on silicon, on average, and 0.5 eV too high on germanium. Barriers for holes were 0.7 eV too high on average, and Al₂O₃'s and HfO₂'s on silicon 0.9 to 2.3 eV too high. Nine of the alloy channels weren't compared, SiGe among them. The channel's gap, which the barrier for electrons subtracts, is unchecked, as are the density, the permittivity and the bonds.", "properties": {}}, "caveats": ["The potential feels no long-range field, and it sets where the ions near the interface end up, and so the interface's dipole. Melting eight pairs again in r²SCAN moved their mean barriers by up to 0.7 eV, and the standard errors leave that out.", "A stack has a gap if r²SCAN gives it over 0.3 eV at its one k-point. The others are averaged in, and the mean is unsound if they are the majority.", "By our own rule, a cell is partly crystallised if its cations' strongest Bragg peak is over half a perfect crystal's. Glassy ones have 0.15 to 0.4 of it, and some lie between.", "The hybrid's gaps of these glasses can miss those of real films by about 2 eV either way. Silica's is 9.9 eV against a measured 8.9 (Afanas'ev and Stesmans, 2000)."], "why_null": "On silicon, melts by this potential put the conduction edges of Al₂O₃, AlN and ZrO₂ 0.9 to 1.7 eV below those from internal photoemission, so such melts' barriers are left null where the cations are mostly Al or mostly Zr.", "against_photoemission": "This very pair wasn't compared. In the check's Al₂O₃ on Si, the insulator's conduction edge over the channel's valence edge is 1.37 eV below the median of 4 series of measurements (whose values span 0.6 eV), and the barrier for holes is 1.87 eV above the median of 6 series of measurements (whose values span 1.0 eV). This design may miss by another amount.", "this_stack": {"electron_barrier_ev": null, "hole_barrier_ev": null, "r2scan_gap_at_one_k_point_ev": 1.274}, "mean_of_all_stacks": {"electron_barrier_ev": null, "hole_barrier_ev": null, "percent_with_a_gap": 100.0}, "partly_crystallised": false, "strongest_bragg_peak_of_the_cations": 0.18, "mean_atom_of_the_channel_faces": {"bonds_to_insulator_anions": 2.0, "bonds_to_insulator_cations": 0.0, "bonds_along_the_face": 0.0, "share_with_under_four_bonds": 0.0}, "largest_force_left_ev_angstrom": 0.082, "quench_ps": 14.1, "structure_from_learned_potential": {"lattice_angstrom": [[10.88, 0.0, 0.0], [0.0, 10.88, 0.0], [0.0, 0.0, 31.014]], "sites_fractional": [["Si", 0.9839, 0.9718, 0.4437], ["Si", 0.2619, 0.2887, 0.4424], ["Si", 0.0286, 0.5314, 0.4349], ["Si", 0.2456, 0.7319, 0.4314], ["Si", 0.5242, 0.0353, 0.4438], ["Si", 0.7335, 0.2353, 0.4323], ["Si", 0.4845, 0.4848, 0.4333], ["Si", 0.7618, 0.7716, 0.4449], ["Si", 0.1224, 0.3776, 0.3939], ["Si", 0.3724, 0.1339, 0.4007], ["Si", 0.127, 0.8791, 0.3955], ["Si", 0.3814, 0.6238, 0.389], ["Si", 0.6189, 0.3698, 0.3901], ["Si", 0.8815, 0.1183, 0.3967], ["Si", 0.6214, 0.8799, 0.3997], ["Si", 0.8671, 0.6292, 0.3977], ["Si", 0.9991, 0.2472, 0.3518], ["Si", 0.2516, 0.0061, 0.3533], ["Si", 0.9985, 0.7511, 0.352], ["Si", 0.2504, 0.4983, 0.3491], ["Si", 0.4929, 0.2453, 0.3497], ["Si", 0.75, 0.9981, 0.3525], ["Si", 0.5062, 0.7566, 0.351], ["Si", 0.7499, 0.5013, 0.3515], ["Si", 0.125, 0.125, 0.3069], ["Si", 0.375, 0.375, 0.3069], ["Si", 0.125, 0.625, 0.3069], ["Si", 0.375, 0.875, 0.3069], ["Si", 0.625, 0.125, 0.3069], ["Si", 0.875, 0.375, 0.3069], ["Si", 0.625, 0.625, 0.3069], ["Si", 0.875, 0.875, 0.3069], ["Si", 0.0, 0.0, 0.2631], ["Si", 0.25, 0.25, 0.2631], ["Si", 0.0, 0.5, 0.2631], ["Si", 0.25, 0.75, 0.2631], ["Si", 0.5, 0.0, 0.2631], ["Si", 0.75, 0.25, 0.2631], ["Si", 0.5, 0.5, 0.2631], ["Si", 0.75, 0.75, 0.2631], ["Si", 0.125, 0.375, 0.2192], ["Si", 0.375, 0.125, 0.2192], ["Si", 0.125, 0.875, 0.2192], ["Si", 0.375, 0.625, 0.2192], ["Si", 0.625, 0.375, 0.2192], ["Si", 0.875, 0.125, 0.2192], ["Si", 0.625, 0.875, 0.2192], ["Si", 0.875, 0.625, 0.2192], ["Si", 0.0, 0.25, 0.1754], ["Si", 0.25, 0.0, 0.1754], ["Si", 0.0, 0.75, 0.1754], ["Si", 0.25, 0.5, 0.1754], ["Si", 0.5, 0.25, 0.1754], ["Si", 0.75, 0.0, 0.1754], ["Si", 0.5, 0.75, 0.1754], ["Si", 0.75, 0.5, 0.1754], ["Si", 0.125, 0.125, 0.1315], ["Si", 0.375, 0.375, 0.1315], ["Si", 0.125, 0.625, 0.1315], ["Si", 0.375, 0.875, 0.1315], ["Si", 0.625, 0.125, 0.1315], ["Si", 0.875, 0.375, 0.1315], ["Si", 0.625, 0.625, 0.1315], ["Si", 0.875, 0.875, 0.1315], ["Si", 0.0032, 0.9921, 0.0873], ["Si", 0.247, 0.2539, 0.0872], ["Si", 0.0007, 0.4994, 0.0858], ["Si", 0.2502, 0.7488, 0.0855], ["Si", 0.5009, 0.9995, 0.0854], ["Si", 0.7497, 0.2473, 0.0873], ["Si", 0.4974, 0.502, 0.088], ["Si", 0.7481, 0.7534, 0.0884], ["Si", 0.1208, 0.3723, 0.0395], ["Si", 0.372, 0.1284, 0.0438], ["Si", 0.1178, 0.8615, 0.0396], ["Si", 0.3812, 0.6295, 0.0411], ["Si", 0.6196, 0.372, 0.0457], ["Si", 0.8704, 0.1118, 0.0454], ["Si", 0.6278, 0.8718, 0.0409], ["Si", 0.8723, 0.6301, 0.0454], ["Si", 0.0125, 0.2083, 0.0021], ["Si", 0.2313, 0.0116, 0.0033], ["Si", 0.9652, 0.7564, 0.9915], ["Si", 0.2716, 0.4864, 0.9996], ["Si", 0.4752, 0.2758, 0.9996], ["Si", 0.77, 0.9768, 0.9963], ["Si", 0.5368, 0.7235, 0.9942], ["Si", 0.7331, 0.5134, 0.0064], ["Al", 0.736, 0.2559, 0.843], ["O", 0.5194, 0.0198, 0.686], ["O", 0.2993, 0.0355, 0.8791], ["O", 0.3852, 0.5513, 0.7134], ["O", 0.6725, 0.2018, 0.6695], ["Zr", 0.4015, 0.9065, 0.9104], ["O", 0.9698, 0.2025, 0.7228], ["O", 0.473, 0.005, 0.4914], ["O", 0.7771, 0.3427, 0.7385], ["O", 0.2704, 0.6782, 0.6033], ["O", 0.7983, 0.7157, 0.7437], ["Al", 0.2681, 0.3554, 0.8143], ["Al", 0.0389, 0.0715, 0.6346], ["O", 0.3936, 0.2271, 0.6446], ["O", 0.3875, 0.4193, 0.7814], ["O", 0.1116, 0.2444, 0.6259], ["O", 0.4611, 0.8292, 0.5694], ["O", 0.9553, 0.2337, 0.9533], ["Al", 0.5135, 0.1832, 0.6811], ["O", 0.4769, 0.6798, 0.6494], ["Zr", 0.1837, 0.0621, 0.827], ["O", 0.5778, 0.5464, 0.7539], ["O", 0.8503, 0.5273, 0.8911], ["O", 0.4796, 0.553, 0.8892], ["O", 0.2319, 0.9315, 0.7895], ["O", 0.5611, 0.5276, 0.4746], ["O", 0.5728, 0.7678, 0.7253], ["Al", 0.0811, 0.2501, 0.9158], ["O", 0.0351, 0.0007, 0.4913], ["O", 0.3379, 0.1619, 0.5679], ["Al", 0.051, 0.5888, 0.5342], ["Zr", 0.0371, 0.907, 0.5504], ["O", 0.3095, 0.9544, 0.9637], ["O", 0.6951, 0.4405, 0.5497], ["Zr", 0.8581, 0.4097, 0.5192], ["O", 0.4932, 0.2991, 0.72], ["O", 0.7177, 0.7336, 0.4925], ["O", 0.3776, 0.3849, 0.9881], ["O", 0.5033, 0.7029, 0.8058], ["O", 0.3454, 0.7553, 0.8821], ["O", 0.065, 0.7368, 0.7802], ["Al", 0.2248, 0.7871, 0.7673], ["O", 0.0566, 0.0789, 0.5761], ["O", 0.9872, 0.9864, 0.8123], ["O", 0.8839, 0.5935, 0.5395], ["Zr", 0.4302, 0.0069, 0.5534], ["Al", 0.1247, 0.1651, 0.7277], ["O", 0.9359, 0.5233, 0.8031], ["Al", 0.0972, 0.5907, 0.8079], ["O", 0.8794, 0.1115, 0.6446], ["O", 0.7087, 0.0506, 0.9565], ["O", 0.9006, 0.6872, 0.6584], ["Al", 0.0049, 0.5685, 0.907], ["O", 0.7282, 0.8616, 0.661], ["Al", 0.4188, 0.5863, 0.7772], ["O", 0.811, 0.4362, 0.9725], ["O", 0.5551, 0.8857, 0.8691], ["Al", 0.7838, 0.7212, 0.5443], ["O", 0.7195, 0.6698, 0.8305], ["O", 0.6198, 0.2053, 0.8043], ["Zr", 0.9145, 0.8513, 0.7717], ["O", 0.001, 0.678, 0.9487], ["Al", 0.5415, 0.6201, 0.7003], ["O", 0.5409, 0.395, 0.6153], ["Zr", 0.2967, 0.575, 0.8941], ["O", 0.3203, 0.7629, 0.4748], ["O", 0.1596, 0.0838, 0.6797], ["Al", 0.8608, 0.3759, 0.925], ["O", 0.796, 0.3175, 0.4698], ["O", 0.8523, 0.4141, 0.6351], ["O", 0.5834, 0.0466, 0.5921], ["O", 0.8751, 0.8698, 0.449], ["O", 0.5345, 0.1158, 0.8833], ["Al", 0.4738, 0.9025, 0.7254], ["O", 0.5169, 0.2333, 0.9507], ["Zr", 0.2897, 0.6711, 0.6685], ["Al", 0.8059, 0.5355, 0.837], ["O", 0.0513, 0.1454, 0.8733], ["O", 0.8887, 0.2554, 0.8186], ["O", 0.9837, 0.4298, 0.7072], ["Zr", 0.1399, 0.2288, 0.5594], ["Zr", 0.6199, 0.3626, 0.7677], ["O", 0.218, 0.2822, 0.4948], ["Al", 0.6452, 0.1606, 0.9232], ["O", 0.7677, 0.0874, 0.855], ["O", 0.0589, 0.5349, 0.5906], ["Zr", 0.0161, 0.5357, 0.6569], ["O", 0.7273, 0.8892, 0.7927], ["Al", 0.2385, 0.2196, 0.6588], ["O", 0.1351, 0.634, 0.4418], ["Al", 0.6595, 0.7344, 0.7774], ["Zr", 0.5601, 0.6994, 0.8678], ["Zr", 0.6958, 0.0248, 0.641], ["O", 0.3603, 0.4072, 0.4556], ["O", 0.2365, 0.5485, 0.9529], ["O", 0.8681, 0.8521, 0.5561], ["O", 0.3169, 0.2053, 0.8268], ["Zr", 0.975, 0.3528, 0.7711], ["O", 0.3273, 0.8081, 0.7199], ["O", 0.6351, 0.1355, 0.4517], ["Al", 0.358, 0.3879, 0.7249], ["O", 0.8692, 0.8707, 0.9795], ["Al", 0.0031, 0.8147, 0.669], ["O", 0.6786, 0.6688, 0.5869], ["O", 0.2237, 0.5453, 0.5298], ["O", 0.1149, 0.6062, 0.8657], ["O", 0.4594, 0.5989, 0.5544], ["Al", 0.3105, 0.4088, 0.517], ["O", 0.703, 0.4143, 0.8254], ["O", 0.9629, 0.9009, 0.7149], ["O", 0.493, 0.9756, 0.7749], ["O", 0.7431, 0.281, 0.9012], ["O", 0.2341, 0.2359, 0.9289], ["O", 0.2683, 0.6423, 0.7902], ["Al", 0.22, 0.5228, 0.5942], ["O", 0.4585, 0.3563, 0.5336], ["O", 0.6359, 0.612, 0.9843], ["O", 0.0253, 0.4036, 0.9107], ["Zr", 0.6059, 0.0132, 0.8221], ["O", 0.6811, 0.5837, 0.6746], ["O", 0.1175, 0.1042, 0.9899], ["O", 0.2122, 0.5006, 0.6533], ["O", 0.2551, 0.9218, 0.5486], ["Al", 0.9219, 0.1059, 0.8419], ["Al", 0.5517, 0.4877, 0.5284], ["O", 0.14, 0.4327, 0.7924], ["O", 0.5098, 0.779, 0.9464], ["O", 0.0412, 0.9073, 0.6261], ["Al", 0.4221, 0.2993, 0.5896], ["Zr", 0.849, 0.2747, 0.6805], ["O", 0.0081, 0.4909, 0.4855], ["Zr", 0.6913, 0.4901, 0.6158], ["O", 0.9821, 0.3104, 0.5465], ["O", 0.1133, 0.7014, 0.6832], ["Al", 0.5194, 0.7006, 0.5942], ["O", 0.1228, 0.1953, 0.7826], ["O", 0.2361, 0.2883, 0.7114], ["O", 0.2727, 0.3754, 0.5786], ["Zr", 0.3019, 0.7435, 0.5384], ["Al", 0.7635, 0.7231, 0.6875], ["O", 0.1032, 0.741, 0.5327], ["Zr", 0.371, 0.2199, 0.8909], ["O", 0.2999, 0.4023, 0.8673]]}, "structure_after_r2scan": {"lattice_angstrom": [[10.88, 0.0, 0.0], [0.0, 10.88, 0.0], [0.0, 0.0, 31.014]], "sites_fractional": [["Si", 0.9864, 0.9741, 0.4433], ["Si", 0.265, 0.2897, 0.442], ["Si", 0.0335, 0.5335, 0.4352], ["Si", 0.2479, 0.7337, 0.4317], ["Si", 0.5278, 0.037, 0.4433], ["Si", 0.7345, 0.2369, 0.4328], ["Si", 0.4869, 0.4866, 0.4329], ["Si", 0.7664, 0.774, 0.4455], ["Si", 0.1239, 0.3782, 0.3942], ["Si", 0.3743, 0.1337, 0.401], ["Si", 0.1283, 0.8799, 0.3959], ["Si", 0.3827, 0.6257, 0.3892], ["Si", 0.621, 0.3711, 0.3906], ["Si", 0.8825, 0.1205, 0.3973], ["Si", 0.6242, 0.8805, 0.4005], ["Si", 0.8692, 0.6298, 0.3989], ["Si", 0.9997, 0.2479, 0.3516], ["Si", 0.2524, 0.0061, 0.353], ["Si", 0.9995, 0.7512, 0.3522], ["Si", 0.2519, 0.4992, 0.3491], ["Si", 0.4943, 0.2468, 0.3498], ["Si", 0.7513, 0.9991, 0.3526], ["Si", 0.5079, 0.7578, 0.3509], ["Si", 0.7516, 0.5028, 0.3516], ["Si", 0.125, 0.125, 0.3069], ["Si", 0.375, 0.375, 0.3069], ["Si", 0.125, 0.625, 0.3069], ["Si", 0.375, 0.875, 0.3069], ["Si", 0.625, 0.125, 0.3069], ["Si", 0.875, 0.375, 0.3069], ["Si", 0.625, 0.625, 0.3069], ["Si", 0.875, 0.875, 0.3069], ["Si", 0.0, 0.0, 0.2631], ["Si", 0.25, 0.25, 0.2631], ["Si", 0.0, 0.5, 0.2631], ["Si", 0.25, 0.75, 0.2631], ["Si", 0.5, 0.0, 0.2631], ["Si", 0.75, 0.25, 0.2631], ["Si", 0.5, 0.5, 0.2631], ["Si", 0.75, 0.75, 0.2631], ["Si", 0.125, 0.375, 0.2192], ["Si", 0.375, 0.125, 0.2192], ["Si", 0.125, 0.875, 0.2192], ["Si", 0.375, 0.625, 0.2192], ["Si", 0.625, 0.375, 0.2192], ["Si", 0.875, 0.125, 0.2192], ["Si", 0.625, 0.875, 0.2192], ["Si", 0.875, 0.625, 0.2192], ["Si", 0.0, 0.25, 0.1754], ["Si", 0.25, 0.0, 0.1754], ["Si", 0.0, 0.75, 0.1754], ["Si", 0.25, 0.5, 0.1754], ["Si", 0.5, 0.25, 0.1754], ["Si", 0.75, 0.0, 0.1754], ["Si", 0.5, 0.75, 0.1754], ["Si", 0.75, 0.5, 0.1754], ["Si", 0.125, 0.125, 0.1315], ["Si", 0.375, 0.375, 0.1315], ["Si", 0.125, 0.625, 0.1315], ["Si", 0.375, 0.875, 0.1315], ["Si", 0.625, 0.125, 0.1315], ["Si", 0.875, 0.375, 0.1315], ["Si", 0.625, 0.625, 0.1315], ["Si", 0.875, 0.875, 0.1315], ["Si", 0.0023, 0.9927, 0.0877], ["Si", 0.2478, 0.2533, 0.0872], ["Si", 0.0013, 0.4994, 0.0862], ["Si", 0.2504, 0.7486, 0.0858], ["Si", 0.5013, 0.9989, 0.0857], ["Si", 0.7501, 0.2472, 0.0877], ["Si", 0.4979, 0.5015, 0.0879], ["Si", 0.7484, 0.7535, 0.0884], ["Si", 0.1213, 0.3726, 0.0395], ["Si", 0.3732, 0.127, 0.0437], ["Si", 0.1166, 0.8612, 0.0407], ["Si", 0.3811, 0.6297, 0.041], ["Si", 0.6209, 0.3711, 0.0458], ["Si", 0.8708, 0.1136, 0.0454], ["Si", 0.6276, 0.8726, 0.0405], ["Si", 0.8732, 0.6297, 0.0457], ["Si", 0.0156, 0.2081, 0.0026], ["Si", 0.23, 0.0103, 0.005], ["Si", 0.9659, 0.7581, 0.9932], ["Si", 0.2736, 0.4847, 0.0001], ["Si", 0.4762, 0.275, 0.0004], ["Si", 0.7717, 0.978, 0.9969], ["Si", 0.5383, 0.7209, 0.9949], ["Si", 0.7347, 0.5127, 0.007], ["Al", 0.7394, 0.2564, 0.8432], ["O", 0.5266, 0.0252, 0.6871], ["O", 0.3106, 0.039, 0.8801], ["O", 0.391, 0.5576, 0.7134], ["O", 0.6821, 0.2036, 0.6706], ["Zr", 0.3944, 0.8982, 0.9125], ["O", 0.9769, 0.2073, 0.7266], ["O", 0.4784, 0.0039, 0.4914], ["O", 0.785, 0.3518, 0.7381], ["O", 0.2757, 0.681, 0.6036], ["O", 0.8011, 0.719, 0.7448], ["Al", 0.2621, 0.3456, 0.8109], ["Al", 0.0479, 0.0736, 0.6353], ["O", 0.3998, 0.2288, 0.6448], ["O", 0.385, 0.4216, 0.7808], ["O", 0.1184, 0.2437, 0.6265], ["O", 0.4664, 0.8331, 0.5705], ["O", 0.9615, 0.2364, 0.9534], ["Al", 0.5217, 0.1885, 0.681], ["O", 0.4834, 0.686, 0.6498], ["Zr", 0.1959, 0.0665, 0.8283], ["O", 0.5809, 0.551, 0.7553], ["O", 0.8547, 0.529, 0.892], ["O", 0.4791, 0.5516, 0.8874], ["O", 0.2363, 0.9378, 0.7892], ["O", 0.56, 0.5321, 0.4748], ["O", 0.5751, 0.7725, 0.7269], ["Al", 0.0891, 0.2541, 0.9162], ["O", 0.041, 0.0044, 0.491], ["O", 0.3451, 0.1643, 0.568], ["Al", 0.0578, 0.5909, 0.5343], ["Zr", 0.0446, 0.9113, 0.5491], ["O", 0.3031, 0.947, 0.9649], ["O", 0.7012, 0.4462, 0.5503], ["Zr", 0.8642, 0.4113, 0.5191], ["O", 0.501, 0.3071, 0.7191], ["O", 0.7228, 0.7351, 0.4935], ["O", 0.381, 0.3853, 0.9882], ["O", 0.5034, 0.7064, 0.8069], ["O", 0.3408, 0.7503, 0.8825], ["O", 0.0678, 0.7444, 0.7811], ["Al", 0.2285, 0.7931, 0.767], ["O", 0.0638, 0.0805, 0.5767], ["O", 0.9969, 0.9982, 0.8094], ["O", 0.8915, 0.5965, 0.5401], ["Zr", 0.437, 0.0098, 0.553], ["Al", 0.1329, 0.1736, 0.7297], ["O", 0.935, 0.5326, 0.8035], ["Al", 0.0996, 0.5986, 0.8083], ["O", 0.8889, 0.1136, 0.6464], ["O", 0.7127, 0.0523, 0.9565], ["O", 0.9072, 0.6897, 0.6591], ["Al", 0.0081, 0.5718, 0.9082], ["O", 0.733, 0.8635, 0.6619], ["Al", 0.4201, 0.5886, 0.7783], ["O", 0.8146, 0.4363, 0.9731], ["O", 0.5496, 0.8923, 0.8706], ["Al", 0.792, 0.7241, 0.5447], ["O", 0.7181, 0.672, 0.8325], ["O", 0.6322, 0.2065, 0.8008], ["Zr", 0.9166, 0.8577, 0.7723], ["O", 0.0028, 0.6816, 0.9498], ["Al", 0.5467, 0.6261, 0.7012], ["O", 0.5474, 0.396, 0.6161], ["Zr", 0.2952, 0.5684, 0.8934], ["O", 0.3242, 0.7655, 0.4752], ["O", 0.1658, 0.0889, 0.6821], ["Al", 0.8678, 0.3771, 0.926], ["O", 0.797, 0.3174, 0.4714], ["O", 0.8573, 0.4164, 0.6361], ["O", 0.5904, 0.0511, 0.5932], ["O", 0.8785, 0.8728, 0.4521], ["O", 0.5517, 0.1375, 0.8796], ["Al", 0.4784, 0.908, 0.726], ["O", 0.5198, 0.2323, 0.9514], ["Zr", 0.2963, 0.6768, 0.6682], ["Al", 0.8063, 0.5387, 0.8385], ["O", 0.0606, 0.1495, 0.8728], ["O", 0.8957, 0.2635, 0.8192], ["O", 0.9934, 0.4312, 0.7065], ["Zr", 0.1455, 0.2307, 0.559], ["Zr", 0.6276, 0.3666, 0.7674], ["O", 0.2226, 0.2833, 0.495], ["Al", 0.6512, 0.1662, 0.9242], ["O", 0.7771, 0.089, 0.8528], ["O", 0.0662, 0.5363, 0.5909], ["Zr", 0.0242, 0.539, 0.6568], ["O", 0.7297, 0.8902, 0.7945], ["Al", 0.2452, 0.2219, 0.6594], ["O", 0.1385, 0.6365, 0.4445], ["Al", 0.6613, 0.7366, 0.7787], ["Zr", 0.5584, 0.703, 0.8692], ["Zr", 0.7032, 0.027, 0.6415], ["O", 0.3633, 0.4082, 0.4557], ["O", 0.2384, 0.5452, 0.9527], ["O", 0.8763, 0.8551, 0.5574], ["O", 0.3325, 0.203, 0.8264], ["Zr", 0.9769, 0.3649, 0.7717], ["O", 0.3312, 0.8153, 0.7198], ["O", 0.6364, 0.1384, 0.4533], ["Al", 0.3652, 0.3946, 0.7241], ["O", 0.8707, 0.8719, 0.98], ["Al", 0.0097, 0.8171, 0.6696], ["O", 0.6875, 0.6731, 0.5879], ["O", 0.2316, 0.5469, 0.5306], ["O", 0.1153, 0.6105, 0.8662], ["O", 0.4685, 0.6029, 0.556], ["Al", 0.3164, 0.4102, 0.5165], ["O", 0.7056, 0.4157, 0.8262], ["O", 0.9636, 0.9021, 0.7148], ["O", 0.4975, 0.98, 0.7757], ["O", 0.7521, 0.2823, 0.9014], ["O", 0.2423, 0.2388, 0.9292], ["O", 0.2704, 0.6485, 0.7899], ["Al", 0.2275, 0.5251, 0.5941], ["O", 0.4641, 0.3612, 0.5343], ["O", 0.6378, 0.6108, 0.9844], ["O", 0.0318, 0.4073, 0.9115], ["Zr", 0.6094, 0.0182, 0.8232], ["O", 0.6856, 0.5876, 0.6755], ["O", 0.1195, 0.1042, 0.9895], ["O", 0.2202, 0.5046, 0.6536], ["O", 0.2622, 0.9248, 0.5492], ["Al", 0.9306, 0.1133, 0.8406], ["Al", 0.558, 0.4922, 0.5284], ["O", 0.1397, 0.4434, 0.7923], ["O", 0.5109, 0.7752, 0.9462], ["O", 0.0528, 0.91, 0.6275], ["Al", 0.4281, 0.3015, 0.5895], ["Zr", 0.8593, 0.2765, 0.6814], ["O", 0.0145, 0.4907, 0.4862], ["Zr", 0.6974, 0.4924, 0.6163], ["O", 0.9866, 0.3106, 0.5474], ["O", 0.1193, 0.7033, 0.6842], ["Al", 0.5288, 0.7063, 0.5949], ["O", 0.1439, 0.2147, 0.7846], ["O", 0.244, 0.2939, 0.7113], ["O", 0.278, 0.3766, 0.5793], ["Zr", 0.3095, 0.7462, 0.5383], ["Al", 0.7707, 0.7254, 0.6882], ["O", 0.1111, 0.7431, 0.5341], ["Zr", 0.3793, 0.2253, 0.8906], ["O", 0.2946, 0.3987, 0.8645]]}, "definitions": "The barrier for holes is the channel's valence edge less the insulator's, and that for electrons is the insulator's conduction edge less the channel's. By our own rule, the glass's valence edge passes over one filled level for every 20 anions, which in oxides usually puts it 0.2 to 0.7 eV under the highest, and with nitrogen can put it further. Its conduction edge passes over up to as many empty levels that are spread over fewer than ten atoms.", "run_times": ["r²SCAN and HSE06 on the channel's crystal in our DFT code (8 atoms): 26 s on 16 vCPUs (Intel Xeon).", "melt, quench and vibrations of the glass with PET-MAD, 6 runs (108 atoms): 985 to 3,198 s each on 4 vCPUs (AMD EPYC, Intel Xeon).", "r²SCAN relaxation of the glass in our DFT code, 6 runs (108 atoms): 69 to 282 s each on 16 vCPUs (AMD EPYC, Intel Xeon).", "levels of the glass in our DFT code, once with HSE06 and twice with dielectric-dependent PBE0, 6 runs (108 atoms): 236 to 320 s each on 16 vCPUs (AMD EPYC).", "melt and quench of the insulator on the channel with PET-MAD, 10 runs (231 atoms): 804 to 1,503 s each on 16 vCPUs (AMD EPYC, Intel Xeon).", "r²SCAN relaxation of the stack in our DFT code, 10 runs (231 atoms): 102 to 413 s each on 16 vCPUs (AMD EPYC, Intel Xeon)."]}